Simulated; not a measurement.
{"title": "On bare β-Ga₂O₃(010), SiCl₄ converts the oxide: one Ga atom leaves with Cl ligands, and the rest of the reagent stays", "sort": "conversion", "process": "A model of a step in thermal atomic layer etching. Materials and reagents are varied systematically, so this pair needn't be a known or workable etch.", "surface": "bare β-Ga₂O₃(010). The reacting atom is one of the top Ga atoms, chosen for its low coordination. It starts with 3 O as neighbours.", "notation": "Each energy is that of its equation's right side less the left, so it's negative where energy is released. What isn't in square brackets is a gas.", "series": [{"series": "On oxides, SiCl₄ converts the oxide: a metal atom leaves with Cl ligands, and the rest of the reagent stays", "what_changes": "the surface", "here": "bare β-Ga₂O₃(010)"}, {"series": "On bare β-Ga₂O₃(010), a reagent converts the oxide: one Ga atom leaves with Cl ligands, and the rest of the reagent stays", "what_changes": "the reagent", "here": "SiCl₄"}, {"series": "On bare β-Ga₂O₃(010), MCl₄ converts the oxide: one Ga atom leaves with Cl ligands, and the rest of the reagent stays", "what_changes": "the central atom M", "here": "Si"}], "method": {"slab": "The slab was cut from the bulk crystal, with 6 planes, of which the lowest 2 are held. Its back is bare and relaxed. For this record DFT relaxed all but the 40 held atoms of the slab's 120 (Ga₄₈O₇₂), in a periodic cell of 11.59 by 12.21 Å at 104° (1.37 nm²) that is 27.5 Å high.", "dft": "Plane-wave PAW DFT in our DFT code, with a cutoff of 570 eV (around which the plane waves fade out), the Γ point alone, Gaussian smearing of 0.02 eV and a dipole correction. Each gas is one molecule in a box, at the same cutoff. Structures were converged on r²SCAN+rVV10's own forces, to 0.03 eV/Å unless a doubt says otherwise, by our optimiser, in which a learned potential only chooses the next point. Each energy is then a single point with a search for lower electronic states, magnetic ones included. The values in HSE06-D3(BJ), rev-vdW-DF2, RPBE and ωB97M-V are such single points on r²SCAN+rVV10's structures, and not those methods' own minima or saddles. RPBE has no dispersion term, so can put a state that dispersion binds, as it does a large adsorbed molecule, far too high.", "search": "Each changed surface was searched with the potential PET-MAD-S 1.6, learned from r²SCAN without spin, with D3(BJ) added, in 432 relaxations from random starts, short hot dynamics, ligands placed anew and hops of anions. Only forms in which every ligand is whole and bonded to some metal atom or the new centre, and no other metal atom has moved by over 1.6 Å, were counted. Those counts include a deeper search, from new starts and with more moves of anions, for the surface with 1 Si in place of its Ga atom, and 1 Cl adsorbed. Molecules' shapes and spins were searched with the learned potential OrbMol-v2. DFT relaxed the lowest one or few of each, and its own lowest is given. A lower form may exist."}, "known_errors": ["This sort of step hasn't been checked against measurements on surfaces.", "A search with twice the effort and another seed led DFT to a form of one of the changed surfaces over 0.1 eV lower in 11 of 46 repeated cases (by up to 1.33 eV). Those repeats were made without any deeper search. On halides, slabs with 1.5 to 2.1 times the atoms changed 12 cases' energies by 0.076 eV on average (2.1% of their mean size), and by at most 0.22. VASP, on the same structures and where it found the same total moments, changed 26 cases' energies by 0.035 eV on average (1.3% of their mean size), and by at most 0.18. A finer k-mesh changed 24 cases' energies by 0.007 eV on average (0.2% of their mean size), and by at most 0.08.", "With two or more ligands on the atom, one search alone can miss a far lower form. ", "Molecules and crystals passed our check of the changes between like cases, against measured or tabulated enthalpies, which include the vibrations that these energies lack. r²SCAN+rVV10's mean errors, with their shares of the enthalpies' mean size, were 0.17 eV (5%) for 19 sublimations of halides, 0.10 eV (9%) for 13 gaseous dimers and adducts, 0.31 eV (33%) for 9 gas reactions that each exchange two to four F for Cl (half of it from InF₃ alone) and 0.33 eV (35%) for 4 reactions that form gaseous acetylacetonates. In the first two groups its values mostly lie above the enthalpies. On r²SCAN+rVV10's structures the four shares were 4, 8, 50 and 52% in HSE06-D3(BJ); 11, 10, 39 and 46% in rev-vdW-DF2; 43, 42, 41 and 53% in RPBE; 4, 5, 35 and 24% in ωB97M-V.", "Energies are electronic ones, extrapolated to no smearing, with no zero-point, thermal or entropy terms and no spin–orbit coupling. They hold for this slab and coverage, and the slab's size wasn't varied for this case.", "These are differences between minima. No barrier was calculated, nor any decomposition of the ligands, and each gas is the one written molecule, though some would condense or form larger ones.", "A conversion counts from the free reagent and the bare surface, so it includes the binding of all that stays. The merely adsorbed reagent may lie far lower, so a negative value doesn't show that the oxide is etched."], "values": [{"quantity": "energy of the conversion", "definition": "[the starting surface] + SiCl₄ → [the surface with 1 Si in place of its Ga atom, and 1 Cl adsorbed] + GaCl₃", "eV": {"r²SCAN+rVV10": -3.12, "HSE06-D3(BJ)": -3.34, "rev-vdW-DF2": -2.87, "RPBE": -2.72, "ωB97M-V": -3.28}, "agreement": "The 4 methods with dispersion agree on the sign, and span 0.47 eV, or 15% of r²SCAN+rVV10's value. RPBE, without dispersion, has the same sign as r²SCAN+rVV10."}], "notes": ["In the converted surface, 2 of the surface's own O have changed site. That state's energy includes this, on which the methods can differ much."], "states": {"about": "All of these are r²SCAN+rVV10's, unless a key names another method. An atom's number is its place in the cell, and a bonded neighbour is any atom within about 1.3 times the sum of the covalent radii. A slab's gap and edges are those of the whole thin slab at its k-points, surface states and underside included, so they aren't the material's own. Where a molecule has no bound empty level, its LUMO is a state of its box. The dipole is the whole cell's, and is positive where its positive end is on top. Numbers differ from state to state. Positions are those of the reacting atom, its ligands and their bonded neighbours, or of the atoms around a vacancy, with the vacuum along +z.", "each": [{"state": "the starting surface", "formula": "Ga₄₈O₇₂", "bonded_neighbours_Å": {"Ga104": "O111 1.73, O116 1.79, O98 1.83"}, "bonds_that_tie_it_to_the_surface_Å": {"Ga104": [1.73, 1.79, 1.83]}, "bader_charges_e": {"Ga104": 1.85}, "gap_eV": {"r²SCAN+rVV10": 1.92, "HSE06-D3(BJ)": 3.11}, "band_edges_from_the_vacuum_eV": {"r²SCAN+rVV10": {"highest_filled": -6.41, "lowest_empty": -4.48}, "HSE06-D3(BJ)": {"highest_filled": -7.19, "lowest_empty": -4.08}}, "dipole_e_Å": 0.0, "positions_Å": "O98 4.44 11.78 12.22; Ga104 4.29 10.41 13.43; O111 2.68 9.92 13.80; O116 5.84 9.57 13.76"}, {"state": "SiCl₄", "formula": "SiCl₄", "bonded_neighbours_Å": {"Si1": "Cl3 2.02, Cl2 2.02, Cl5 2.02, Cl4 2.02"}, "bader_charges_e": {"Si1": 3.03, "Cl5": -0.76}}, {"state": "the surface with 1 Si in place of its Ga atom, and 1 Cl adsorbed", "formula": "Ga₄₇SiO₇₂Cl", "other_starts_relaxed_by_dft_lie_higher_by_eV": [0.07, 0.07, 0.48, 0.61], "bonded_neighbours_Å": {"Si120": "O110 1.58, O109 1.63, O115 1.66, O98 1.74, Ga102 2.57"}, "bonds_that_tie_it_to_the_surface_Å": {"Si120": [1.58, 1.63, 1.66, 1.74]}, "ligands'_bonds_to_metal_atoms_Å": ["Cl: Cl121–Ga88 2.56, Cl121–Ga101 2.25"], "bader_charges_e": {"Si120": 3.3, "Cl121": -0.6}, "gap_eV": {"r²SCAN+rVV10": 1.91, "HSE06-D3(BJ)": 3.1}, "band_edges_from_the_vacuum_eV": {"r²SCAN+rVV10": {"highest_filled": -6.79, "lowest_empty": -4.88}, "HSE06-D3(BJ)": {"highest_filled": -7.61, "lowest_empty": -4.51}}, "dipole_e_Å": -0.33, "positions_Å": "Ga88 4.20 13.81 12.22; O98 4.52 11.75 12.35; Ga101 0.77 12.74 13.95; Ga102 6.24 12.53 13.77; O109 5.09 11.64 14.83; O110 3.06 9.97 13.72; O115 5.76 9.61 13.53; Si120 4.48 10.65 13.69; Cl121 2.71 13.83 14.31"}, {"state": "GaCl₃", "formula": "GaCl₃", "bonded_neighbours_Å": {"Ga1": "Cl4 2.10, Cl3 2.10, Cl2 2.10"}, "bader_charges_e": {"Ga1": 1.61, "Cl2": -0.54, "Cl3": -0.54, "Cl4": -0.54}, "homo_lumo_gap_eV": {"r²SCAN+rVV10": 5.66, "HSE06-D3(BJ)": 6.61}, "positions_Å": "Ga1 7.93 8.04 7.93; Cl2 7.78 6.52 9.37; Cl3 6.42 9.49 7.78; Cl4 9.58 8.11 6.63"}]}, "run_times": ["r²SCAN+rVV10 relaxation in our DFT code, with the learned potential PET-MAD choosing the steps, 6 runs (120 to 121 atoms): 34 to 78 s each on 16 vCPUs (AMD EPYC, Intel Xeon).", "r²SCAN+rVV10 single point in our DFT code, with a search for lower electronic states, 6 runs (120 to 121 atoms): 57 to 196 s each on 16 vCPUs (AMD EPYC, Intel Xeon).", "search for low forms with the learned potential PET-MAD and D3(BJ), 4 runs (121 to 122 atoms): 877 to 3,178 s each on 16 vCPUs (AMD EPYC, Intel Xeon).", "search for low forms with the learned potential PET-MAD and D3(BJ) (120 atoms): 2,287 s on 32 vCPUs (AMD EPYC).", "rev-vdW-DF2 single point in our DFT code, with a search for lower electronic states, 2 runs (120 to 121 atoms): 42 to 103 s each on 16 vCPUs (AMD EPYC, Intel Xeon).", "RPBE single point in our DFT code, with a search for lower electronic states, 2 runs (120 to 121 atoms): 30 to 92 s each on 16 vCPUs (AMD EPYC, AMD EPYC 9755).", "HSE06-D3(BJ) single point in our DFT code, with a search for lower electronic states (120 atoms): 12 s on one H200.", "ωB97M-V single point in our DFT code, with a search for lower electronic states (120 atoms): 27 s on one H200.", "search for a molecule's low forms with the learned potential OrbMol-v2, 2 runs (4 to 5 atoms): 13 to 20 s each on 8 vCPUs (AMD EPYC).", "r²SCAN+rVV10 relaxation of a molecule in our DFT code, with the learned potential OrbMol-v2 choosing the steps, 2 runs (4 to 5 atoms): 17 to 19 s each on 16 vCPUs (AMD EPYC).", "r²SCAN+rVV10 single point of a molecule in our DFT code, with a search for lower electronic states, 2 runs (4 to 5 atoms): 31 to 33 s each on 8 vCPUs (AMD EPYC).", "rev-vdW-DF2 single point of a molecule in our DFT code, with a search for lower electronic states, 2 runs (4 to 5 atoms): 19 to 20 s each on 8 vCPUs (AMD EPYC).", "RPBE single point of a molecule in our DFT code, with a search for lower electronic states, 2 runs (4 to 5 atoms): 10 to 12 s each on 8 vCPUs (AMD EPYC).", "HSE06-D3(BJ) single point of a molecule in our DFT code, with a search for lower electronic states, 2 runs (4 to 5 atoms): 25 to 27 s each on 8 vCPUs (AMD EPYC).", "ωB97M-V single point of a molecule in our DFT code, with a search for lower electronic states, 2 runs (4 to 5 atoms): 56 to 87 s each on 8 vCPUs (AMD EPYC).", "HSE06-D3(BJ) single point in our DFT code, with a search for lower electronic states (121 atoms): 375 s on 16 vCPUs (Intel Xeon).", "ωB97M-V single point in our DFT code, with a search for lower electronic states (121 atoms): 1,289 s on 16 vCPUs (Intel Xeon)."]}